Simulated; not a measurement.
{"formula": "K3InNp2O9", "space_group": "P-3m1", "property": "band gap", "method": {"name": "HSE06, without phonons or spin–orbit coupling", "program": "dft", "known_error": "We have no test on such magnets, and in our tests on four magnetic dioxides of actinides HSE06 missed the measured gap by 0.3 eV on average."}, "notes": ["Spin–orbit coupling, which is left out, splits a partly filled f shell, and may change this gap markedly.", "The remaining notes are on the crystal's structure and ground state.", "A partly filled 5f shell has several states in r²SCAN, and a calculation can end in one that is up to 0.1 eV per atom above the lowest, with another gap and another ranking of the magnetic orders.", "The ground state's moments on neptunium are the spins alone, without the orbital moments that spin–orbit coupling brings. The real moments on neptunium, and their order, may be quite different, or they may vanish.", "r²SCAN puts the filled 5f levels of neptunium too high and the empty ones too low, so the real gap may be much wider than r²SCAN's, as it was by 1.5 to 2 eV in our tests of three dioxides.", "r²SCAN can choose the wrong magnetic order, or give one to a crystal that really has none."], "values": {"band_gap_eV": 3.32, "gap_type": "indirect", "valence_top_at": "A", "conduction_bottom_at": "Γ", "least_direct_gap_eV": 3.51, "least_direct_gap_at": "A", "band_gap_with_spin_orbit_eV": null}, "structure": {"cell": {"a": 5.934, "c": 7.288}, "sites": [["K", "1a", 0, 0, 0], ["K", "2d", "1/3", "2/3", 0.3402], ["In", "1b", 0, 0, 0.5], ["Np", "2d", "1/3", "2/3", 0.8279], ["O", "3e", 0.5, 0, 0], ["O", "6i", 0.1717, 0.8283, 0.6728]], "relaxed_in": "r²SCAN", "starting_structure": "a calculated one from the Alexandria database"}, "ground_state": {"method": "r²SCAN", "program": "dft", "energy_above_hull_meV_per_atom": 17, "band_gap_eV": 2.03, "band_gap_with_spin_orbit_eV": 1.67, "magnetic_order": "antiferromagnetic"}, "notes_on_the_results": {"notes": ["HSE06 with spin–orbit coupling isn't set up here for magnets. The change that the coupling makes in r²SCAN would leave a gap of 2.96 eV, but what it does to this partly filled shell there needn't hold in HSE06."]}, "run_times": {"this_property": ["HSE06 single point with band energies, 2 runs (15 atoms, 36 k-points, bands at 3 k-points, spin-polarised): 2.0 to 2.5 min each on 16 vCPUs (Intel Xeon).", "PBEsol+U single point, 2 runs (15 atoms, 18 k-points, spin-polarised): 16 s each on 4 vCPUs (Intel Xeon).", "PBEsol+U search for the lowest filling of the orbitals (15 atoms, 18 k-points, spin-polarised, light settings): 12 s on 4 vCPUs (Intel Xeon).", "Together these used 75 vCPU-minutes."]}}